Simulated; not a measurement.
{"material": "amorphous Hf₄₀Y₂₃Al₂₁Zr₁₆ oxynitride with 7% N", "nominal_atomic_percent": {"Al": 7.72, "Hf": 14.71, "N": 4.43, "O": 58.81, "Y": 8.46, "Zr": 5.88}, "how_its_cells_were_made": "The learned potential PET-MAD-S 1.6 cooled 6 melts of about 102 atoms (starting temperature 4300 to 4500 K) at 96 to 99 K/ps, with its pressure corrected to DFT's, to 45% of their starting temperature, and then to 300 K in a few ps. VASP, in r²SCAN+rVV10 without spin, then relaxed each glass's atoms and volume at 0 K. Springs kept the hot anions from pairing. So fast a quench leaves more disorder than a real glass has, and the composition may really crystallise or unmix.", "cell": "Number 6 of 6. One cell's values scatter about the glass's.", "atoms_in_the_cell": {"Al": 8, "Hf": 15, "N": 5, "O": 60, "Y": 9, "Zr": 6}, "structure": {"method": "A learned potential's quench, last relaxed in r²SCAN+rVV10 by our DFT code.", "cubic_cell_side_angstrom": 10.907, "positions_angstrom": {"Al": [[10.45, 6.51, 9.89], [9.08, 7.48, 7.01], [5.15, 10.75, 8.98], [2.12, 6.04, 4.55], [4.68, 2.03, 2.6], [6.41, 7.36, 2.33], [10.37, 9.74, 9.53], [0.47, 8.86, 7.14]], "Hf": [[7.23, 4.7, 7.29], [9.59, 0.78, 2.43], [9.38, 8.77, 1.28], [10.0, 3.63, 0.76], [0.63, 3.7, 3.33], [4.93, 4.68, 4.64], [1.82, 0.62, 1.96], [1.77, 4.22, 10.23], [2.11, 0.43, 9.26], [7.34, 3.36, 2.45], [2.9, 3.07, 7.41], [5.98, 7.61, 5.37], [8.34, 2.31, 5.45], [5.27, 1.45, 6.04], [9.86, 2.03, 8.47]], "N": [[9.49, 4.15, 2.65], [1.23, 10.21, 6.12], [3.59, 4.48, 0.15], [2.75, 2.42, 9.41], [4.93, 6.62, 3.64]], "O": [[1.56, 1.99, 3.97], [0.95, 4.23, 1.22], [6.99, 5.81, 8.99], [5.37, 1.24, 9.95], [8.17, 1.21, 8.99], [0.48, 5.36, 4.7], [8.17, 10.29, 2.06], [10.33, 7.99, 5.85], [8.61, 5.86, 6.15], [9.15, 10.21, 10.68], [7.75, 7.66, 0.98], [6.19, 1.46, 1.9], [5.52, 6.56, 0.82], [1.26, 6.2, 10.08], [8.64, 2.11, 0.99], [3.62, 9.93, 8.95], [10.74, 3.42, 9.71], [6.51, 9.74, 9.48], [9.35, 5.47, 10.83], [5.51, 9.01, 2.22], [6.61, 3.81, 0.31], [7.32, 5.53, 2.36], [10.22, 0.21, 4.25], [8.16, 1.74, 3.53], [1.85, 4.76, 8.03], [2.59, 4.87, 3.29], [7.38, 8.17, 6.95], [3.25, 5.5, 5.79], [10.11, 7.67, 2.82], [0.86, 2.56, 7.12], [7.03, 3.79, 4.52], [4.66, 7.75, 7.05], [10.21, 3.05, 4.99], [7.16, 0.53, 5.51], [4.6, 4.11, 8.27], [9.65, 9.16, 7.97], [4.17, 3.14, 5.72], [8.98, 3.61, 7.39], [3.85, 7.13, 9.44], [2.46, 10.12, 3.19], [3.35, 1.07, 7.03], [2.23, 7.74, 4.34], [10.9, 10.13, 1.99], [1.11, 9.34, 8.86], [2.12, 10.59, 0.19], [5.08, 3.77, 2.77], [7.36, 7.85, 3.9], [3.32, 1.78, 1.61], [0.23, 1.93, 1.75], [10.01, 6.47, 8.2], [0.1, 0.6, 9.27], [4.88, 9.26, 4.86], [5.95, 5.67, 6.1], [6.67, 2.75, 6.83], [5.53, 10.73, 7.28], [4.86, 1.1, 4.11], [1.88, 7.67, 7.16], [9.52, 1.04, 6.7], [2.96, 7.45, 1.55], [10.54, 8.14, 10.59]], "Y": [[6.52, 10.6, 3.48], [5.86, 7.76, 8.91], [2.25, 8.21, 10.46], [7.32, 0.53, 0.04], [3.37, 9.59, 6.57], [7.84, 10.47, 7.45], [0.43, 9.08, 4.08], [10.74, 4.76, 6.77], [9.03, 6.1, 3.84]], "Zr": [[3.16, 6.36, 7.7], [3.9, 5.61, 1.74], [4.76, 3.21, 10.05], [7.29, 5.7, 0.23], [0.55, 1.15, 5.57], [3.74, 8.55, 3.12]]}}, "density": {"method": "The volume that VASP's r²SCAN+rVV10 gave after the learned potential's quench.", "known_error": "It was 4% from the measured density (root mean square) in 45 oxide glasses and dense films.", "g_per_cm3": 6.74}, "thermal_conductivity": {"method": "Calculated by the harmonic theory of Allen and Feldman, in r²SCAN+rVV10 without spin, by our plane-wave PAW DFT code. That relaxed the cell's atoms again at its volume, to 0.003 eV/Å, and found its force constants by perturbation theory, at 500 eV and Γ. They were interpolated to 4×4×4 wavevectors, with the long-ranged forces of the Born charges. A mode's diffusivity sums its couplings to the others by the heat flux, and we gave that sum's delta function a Gaussian's standard deviation of 1.1 meV, which is four spacings of the lower half of the modes. The modes have Bose–Einstein statistics, and the structure is frozen at every temperature. Anharmonicity, the long free paths of sound waves, any electrons' heat and a film's interfaces are left out.", "known_error": "It usually reads low, and it failed its check on films. For about 55 bulk oxide glasses at room temperature, it gave a median 0.8 of the measured value, and 0.65 to 1.1 for eight in ten. About a quarter of those were measured as diffusivities, which we multiplied by our own heat capacities. For 19 oxide and nitride films the median was 0.8 too, but that range was 0.5 to 1.6, and it predicted the changes between one laboratory's films no better than assuming none. In–Zn and In–Ga–Zn oxides read 0.45 to 0.75, and no oxide of Hf or Zr could be checked. Other temperatures are nearly unchecked, and the cold values can be much lower still, as Si₃N₄'s was at 100 K.", "at_300_k_w_per_m_k": 0.835, "along_x_y_and_z_at_300_k_w_per_m_k": [0.812, 0.844, 0.848], "by_temperature_w_per_m_k": {"100 K": 0.41, "150 K": 0.57, "200 K": 0.689, "250 K": 0.774, "300 K": 0.835, "400 K": 0.911, "500 K": 0.953, "600 K": 0.979}}, "dielectric_response": {"method": "Perturbation theory in r²SCAN+rVV10 by our DFT code, on a shifted 2×2×2 mesh, with the ions' part from the harmonic modes at Γ. One soft mode can dominate that part in a cell.", "known_error": "These weren't themselves checked against measurements. In 356 oxide cells both constants were a median 2% above those of a method in VASP, whose static constant erred by about 25% against measured oxides. That one was 1.6 to 1.8 times too high for five of nine films with much La or Zr, and only 0.4 to 0.6 of the four highest measured constants, those of Nb₂O₅, SrTa₂O₆, LaLuO₃ and a bismuth borate.", "electronic_dielectric_constant": 4.24, "static_dielectric_constant": 20.5, "mean_born_charges_e": {"Al": 2.9, "Hf": 4.78, "N": -3.12, "O": -2.4, "Y": 3.88, "Zr": 4.92}}, "run_times": ["r²SCAN+rVV10 relaxation, perturbation theory with a field and Allen–Feldman sums in our DFT code (103 atoms): 817 s on 16 vCPUs (AMD EPYC)."]}